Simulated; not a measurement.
{"material": "amorphous SiO₂/largely crystalline HfO₂ with an oxide layer of 75% Dy and 25% Tl", "family": "dipole layers between amorphous silica and largely crystalline hafnia", "design": {"dopant": "Tl", "codopant": "Dy", "share": 75}, "added_cations_1e14_per_cm2": {"Dy": 5.44, "Tl": 1.81}, "method": "Learned potentials made this structure. NEP89 quenched the two films, and PET-MAD relaxed them, and then, with every mass set to 25 u, melted the middle of the stack at 5000 K, held it at 3200 K for 4.5 ps, cooled it to 1400 K in 9 ps and then to 100 K, and relaxed it. r²SCAN in our DFT code at 500 eV (PAW, Γ point, dipole correction) then relaxed it for up to 12 steps, towards 0.12 eV/Å. Atoms tagged 0 stayed where the potentials put them, and those tagged 2 moved as one body. The undoped stacks' and crystalline oxides' values were calculated beforehand in our DFT code, with the same PAW files. A threshold shift is the vacuum step of a blank, which is the same stack with a layer of HfO₂, less this stack's. The learned potential is poor for open 4f shells, so it melted Y in place of Dy, and only the DFT relaxation tells the two apart. There Dy is trivalent, with its 4f electrons held in the core, so their levels are left out of the gap.", "check_against_measurements": "This method missed its check: for six elements, differences between mean shifts were 0.32 V off, where 0.25 was allowed and predicting no change gives 0.44. That supports a large change's direction, and not its size. The other quantities are unchecked. Measured with Dy alone, in other stacks: about −0.25 V from a 1 nm cap, of which an unknown share reached the interface (Van Elshocht et al., Journal of Vacuum Science and Technology B 27, 209, 2009). No measured shift was compared for Tl.", "limits": "There is no silicon channel, gate metal or fixed charge, and the layer was put at the interface by hand. The potentials have no explicit long-range electrostatics. PET-MAD's energies favour large dipoles more than r²SCAN's do, so it probably exaggerates differences between layers. The slab's free faces can set its gap. The melt's height is fixed by an assumed volume for each oxide, which the added thickness mostly repeats.", "note": "This is one small glass. Its step scatters from glass to glass by 0.6 to 1.2 V, depending on the layer, so only the mean of many is a prediction. A state's shares are as our DFT code divides it among the atoms, and another division would give other shares.", "caution": "Some of these results are doubtful; see the notes after them.", "zero_of_the_shifts": "The blank only adds HfO₂ to HfO₂, which should shift nothing, yet its vacuum step lies 0.26 ± 0.05 V from that of the stack with no layer, for an unknown cause. So the zero of these shifts is unsure by about that much, and those from the blank were mostly more negative than the measured ones.", "threshold_shift_of_all_cells_V": {"mean": -0.504, "standard_error": 0.078, "cells": 124, "mean_from_the_stack_with_no_layer": -0.222}, "r2SCAN": {"vacuum_step_hafnia_less_silica_eV": -0.687, "slab_gap_eV": 3.959, "highest_filled_state_shares": {"O": 0.95, "Si": 0.0, "Hf": 0.05, "Tl": 0.0, "Dy": 0.0}, "lowest_empty_state_shares": {"O": 0.36, "Si": 0.02, "Hf": 0.06, "Tl": 0.37, "Dy": 0.19}, "threshold_shift_V": -0.339, "largest_force_left_eV_per_angstrom": 0.114, "dopants": {"Dy": {"effective_coordination_number": 4.4, "oxygen_bond_angstrom": 2.204, "share_of_its_oxygens_on_Si": 0.4, "share_of_its_oxygens_on_Hf": 0.55}, "Tl": {"effective_coordination_number": 2.71, "oxygen_bond_angstrom": 2.514, "share_of_its_oxygens_on_Si": 0.17, "share_of_its_oxygens_on_Hf": 0.83}}, "Si_O_Si_bridges": 44, "oxygens_on_one_Si": 9, "O_O_bonds": 0}, "structure_from_the_learned_potentials": {"cell_angstrom": [10.5, 10.5, 29.0], "elements": "O Si O Si O O O O O O Si O Si O O O O Si O Si O O O Si O O Si O O O O Si Si Si O O Si O Si O O O O O O O Si Si Si O Si O Si Si O Si O O O O Si O Si Si O O O O O O Si O O Hf O O O O O O O Hf O O Hf O O Hf Hf Hf Hf O O O O O Hf O O O O O Hf O Hf Hf Hf O Hf O Hf Hf O O O Hf O Hf Hf O O O O Hf O O O O O O Hf O O Hf O O Hf O O Hf Hf O O O O Tl O O Dy O O Tl O O O O Dy Dy Dy Dy Dy O", "tags": "100011000101101101011011100110011111000111001110001001111000010000000100112112122211122211122211212112212121122112112112212212222112221121122211111111111111111111", "positions_angstrom": [[1.348, 0.957, 10.369], [8.499, 0.38, 6.38], [6.005, 5.307, 7.973], [9.253, 5.872, 6.915], [7.879, 1.317, 13.79], [7.112, 3.609, 9.682], [2.183, 1.842, 8.161], [8.112, 10.235, 7.823], [0.698, 2.908, 6.241], [2.64, 3.171, 10.462], [9.8, 2.844, 7.088], [8.852, 5.443, 10.471], [10.388, 1.793, 10.015], [5.594, 0.103, 7.354], [4.082, 1.01, 9.914], [3.505, 2.162, 14.128], [1.512, 9.627, 7.83], [6.25, 8.256, 10.479], [10.091, 1.973, 8.424], [9.03, 6.931, 9.833], [1.527, 4.086, 12.757], [7.318, 10.379, 5.368], [6.503, 0.767, 9.853], [1.469, 4.085, 11.147], [6.185, 8.849, 8.998], [7.854, 5.862, 6.083], [1.434, 7.113, 6.066], [2.997, 5.329, 18.095], [2.489, 8.145, 9.832], [1.994, 0.681, 5.801], [9.397, 4.352, 7.454], [1.45, 7.24, 10.785], [3.892, 0.594, 13.835], [2.672, 1.745, 9.7], [1.658, 8.211, 16.763], [5.168, 7.085, 10.771], [5.011, 2.874, 6.165], [5.503, 6.865, 5.865], [4.252, 7.87, 5.873], [7.862, 7.844, 10.616], [3.907, 0.33, 12.198], [9.346, 0.865, 10.765], [9.069, 6.907, 8.179], [4.816, 9.271, 5.157], [10.41, 7.617, 10.332], [1.586, 5.63, 10.611], [5.014, 5.497, 11.229], [2.5, 8.381, 8.221], [2.096, 2.129, 6.557], [8.59, 2.023, 6.358], [5.261, 0.619, 11.082], [5.71, 4.23, 5.584], [5.738, 3.947, 8.849], [7.719, 4.387, 10.973], [6.542, 5.22, 11.712], [7.03, 2.527, 13.077], [0.116, 3.293, 10.631], [1.685, 7.072, 7.686], [0.053, 6.23, 5.947], [9.991, 10.393, 6.074], [1.025, 9.971, 6.3], [4.705, 4.519, 9.941], [6.66, 10.376, 8.536], [6.28, 5.552, 6.372], [3.852, 8.416, 7.34], [5.303, 1.534, 5.283], [3.381, 3.003, 6.131], [5.571, 2.79, 7.71], [1.128, 8.597, 5.471], [6.016, 1.734, 12.052], [5.718, 0.02, 5.731], [2.946, 6.941, 5.38], [10.301, 5.145, 18.068], [8.336, 9.647, 18.22], [6.492, 9.237, 22.023], [2.703, 10.01, 14.247], [1.807, 4.378, 15.536], [6.49, 3.99, 22.024], [1.259, 5.276, 20.246], [8.242, 3.664, 23.835], [8.242, 8.915, 23.836], [4.74, 5.104, 22.318], [9.649, 8.19, 18.698], [1.405, 0.066, 20.086], [8.728, 3.731, 17.516], [9.991, 9.238, 22.02], [1.248, 1.222, 23.783], [8.24, 10.353, 22.31], [1.418, 4.034, 17.416], [3.055, 1.139, 19.677], [4.508, 3.977, 18.489], [9.994, 1.263, 21.829], [4.742, 1.222, 23.782], [2.988, 3.991, 22.025], [8.091, 2.28, 16.323], [10.158, 10.453, 17.53], [4.742, 10.352, 22.311], [7.921, 10.015, 16.201], [1.239, 3.662, 23.843], [4.061, 5.797, 14.969], [6.233, 0.42, 18.017], [6.491, 6.514, 21.833], [2.99, 7.768, 23.414], [8.064, 0.063, 20.008], [2.99, 2.515, 23.41], [3.121, 4.171, 13.988], [9.991, 2.517, 23.411], [4.79, 8.524, 16.517], [1.123, 9.317, 18.327], [1.237, 8.915, 23.837], [1.241, 5.102, 22.317], [10.143, 6.46, 19.66], [3.088, 10.239, 18.15], [2.994, 1.268, 21.823], [7.578, 2.996, 19.0], [2.92, 6.471, 19.774], [4.737, 3.662, 23.838], [6.362, 6.536, 19.583], [4.936, 9.299, 18.349], [9.994, 3.987, 22.024], [8.234, 1.225, 23.78], [10.453, 2.756, 16.963], [1.247, 6.474, 23.786], [1.24, 10.354, 22.309], [4.769, 10.494, 20.172], [2.996, 6.518, 21.83], [2.99, 9.242, 22.028], [9.991, 6.514, 21.833], [8.243, 6.474, 23.788], [2.63, 2.742, 18.428], [6.583, 1.488, 19.758], [6.489, 1.264, 21.824], [4.742, 8.911, 23.836], [6.492, 7.766, 23.415], [10.146, 10.259, 13.464], [5.958, 5.435, 17.976], [9.991, 7.77, 23.412], [4.721, 5.257, 20.21], [1.42, 7.749, 19.609], [6.489, 2.516, 23.408], [8.243, 5.104, 22.315], [4.741, 6.471, 23.792], [8.152, 5.074, 16.169], [4.795, 2.493, 19.773], [8.132, 3.354, 12.162], [6.645, 8.495, 14.947], [5.258, 0.14, 14.544], [1.66, 7.872, 12.252], [8.349, 10.357, 12.241], [4.51, 7.718, 19.506], [6.028, 9.539, 11.523], [10.029, 5.819, 14.771], [8.233, 5.786, 20.016], [6.249, 3.34, 14.22], [5.107, 3.253, 16.732], [6.845, 8.253, 18.588], [1.509, 10.003, 12.388], [9.563, 0.883, 15.588], [6.006, 5.007, 15.724], [3.131, 7.912, 15.35], [6.194, 1.48, 15.955], [3.989, 5.132, 12.376]]}, "structure_after_r2SCAN": {"cell_angstrom": [10.5, 10.5, 29.0], "elements": "O Si O Si O O O O O O Si O Si O O O O Si O Si O O O Si O O Si O O O O Si Si Si O O Si O Si O O O O O O O Si Si Si O Si O Si Si O Si O O O O Si O Si Si O O O O O O Si O O Hf O O O O O O O Hf O O Hf O O Hf Hf Hf Hf O O O O O Hf O O O O O Hf O Hf Hf Hf O Hf O Hf Hf O O O Hf O Hf Hf O O O O Hf O O O O O O Hf O O Hf O O Hf O O Hf Hf O O O O Tl O O Dy O O Tl O O O O Dy Dy Dy Dy Dy O", "tags": "100011000101101101011011100110011111000111001110001001111000010000000100112112122211122211122211212112212121122112112112212212222112221121122211111111111111111111", "positions_angstrom": [[1.342, 0.884, 10.332], [8.499, 0.38, 6.38], [6.005, 5.307, 7.973], [9.253, 5.872, 6.915], [7.778, 1.02, 13.407], [7.132, 3.619, 9.617], [2.183, 1.842, 8.161], [8.112, 10.235, 7.823], [0.698, 2.908, 6.241], [2.684, 3.072, 10.476], [9.8, 2.844, 7.088], [8.862, 5.432, 10.454], [10.387, 1.731, 9.999], [5.594, 0.103, 7.354], [4.044, 0.862, 9.837], [3.486, 2.027, 14.017], [1.512, 9.627, 7.83], [6.27, 8.246, 10.442], [10.091, 1.973, 8.424], [9.062, 6.914, 9.831], [1.547, 4.047, 12.699], [7.318, 10.379, 5.368], [6.491, 0.774, 9.824], [1.498, 4.009, 11.103], [6.215, 8.829, 8.96], [7.854, 5.862, 6.083], [1.434, 7.113, 6.066], [3.29, 5.072, 17.764], [2.482, 8.13, 9.835], [1.994, 0.681, 5.801], [9.397, 4.352, 7.454], [1.497, 7.117, 10.763], [3.908, 0.476, 13.772], [2.67, 1.668, 9.682], [1.908, 7.856, 16.533], [5.22, 7.058, 10.726], [5.011, 2.874, 6.165], [5.503, 6.865, 5.865], [4.252, 7.87, 5.873], [7.907, 7.865, 10.6], [3.914, 0.203, 12.126], [9.314, 0.784, 10.659], [9.069, 6.907, 8.179], [4.816, 9.271, 5.157], [10.447, 7.572, 10.371], [1.593, 5.529, 10.479], [5.029, 5.477, 11.199], [2.5, 8.381, 8.221], [2.096, 2.129, 6.557], [8.59, 2.023, 6.358], [5.239, 0.578, 11.016], [5.71, 4.23, 5.584], [5.738, 3.947, 8.849], [7.737, 4.353, 10.927], [6.554, 5.166, 11.689], [7.035, 2.352, 12.822], [0.143, 3.221, 10.612], [1.685, 7.072, 7.686], [0.053, 6.23, 5.947], [9.991, 10.393, 6.074], [1.025, 9.971, 6.3], [4.694, 4.502, 9.92], [6.66, 10.376, 8.536], [6.28, 5.552, 6.372], [3.852, 8.416, 7.34], [5.303, 1.534, 5.283], [3.381, 3.003, 6.131], [5.571, 2.79, 7.71], [1.128, 8.597, 5.471], [5.803, 1.851, 11.882], [5.718, 0.02, 5.731], [2.946, 6.941, 5.38], [10.476, 4.995, 17.676], [8.58, 9.376, 17.851], [6.761, 8.937, 21.644], [2.736, 9.867, 14.146], [1.909, 4.205, 15.418], [6.759, 3.69, 21.645], [1.508, 4.952, 19.809], [8.512, 3.364, 23.456], [8.511, 8.616, 23.457], [5.009, 4.805, 21.939], [9.896, 7.92, 18.333], [1.669, -0.211, 19.736], [8.958, 3.515, 17.146], [10.26, 8.938, 21.64], [1.518, 0.922, 23.404], [8.51, 10.053, 21.93], [1.619, 3.816, 17.298], [3.33, 0.851, 19.32], [4.762, 3.694, 18.192], [10.263, 0.964, 21.449], [5.012, 0.922, 23.403], [3.257, 3.692, 21.646], [8.475, 2.176, 15.776], [10.428, 10.168, 17.205], [5.012, 10.052, 21.931], [8.206, 9.856, 15.841], [1.508, 3.362, 23.464], [4.2, 5.575, 14.826], [6.5, 0.115, 17.642], [6.76, 6.215, 21.454], [3.26, 7.468, 23.035], [8.331, -0.228, 19.636], [3.26, 2.215, 23.031], [3.17, 4.034, 13.885], [10.261, 2.218, 23.032], [5.028, 8.207, 16.135], [1.366, 9.04, 18.041], [1.506, 8.615, 23.458], [1.51, 4.803, 21.938], [10.381, 6.214, 19.316], [3.337, 9.956, 17.794], [3.263, 0.968, 21.443], [7.771, 2.662, 18.527], [3.178, 6.225, 19.407], [5.006, 3.362, 23.459], [6.621, 6.28, 19.234], [5.184, 9.015, 17.95], [10.263, 3.687, 21.645], [8.503, 0.925, 23.401], [10.704, 2.478, 16.886], [1.516, 6.175, 23.407], [1.509, 10.054, 21.93], [5.051, 10.199, 19.788], [3.265, 6.218, 21.451], [3.259, 8.943, 21.649], [10.26, 6.214, 21.454], [8.512, 6.174, 23.409], [2.905, 2.485, 18.164], [6.822, 1.172, 19.383], [6.758, 0.965, 21.445], [5.012, 8.612, 23.457], [6.761, 7.466, 23.036], [10.329, 10.14, 13.261], [6.22, 5.166, 17.672], [10.261, 7.47, 23.033], [4.977, 5.0, 19.861], [1.648, 7.483, 19.338], [6.758, 2.217, 23.029], [8.512, 4.804, 21.936], [5.01, 6.172, 23.413], [8.356, 4.928, 15.867], [5.062, 2.201, 19.465], [8.16, 3.234, 12.006], [6.756, 8.441, 14.533], [5.283, 0.02, 14.44], [1.788, 7.666, 12.244], [8.534, 10.029, 12.08], [4.76, 7.455, 19.124], [6.04, 9.522, 11.464], [10.274, 6.096, 15.045], [8.485, 5.496, 19.657], [6.372, 3.145, 14.044], [5.404, 2.994, 16.467], [7.101, 7.978, 18.211], [1.686, 9.823, 12.22], [9.928, 0.67, 15.337], [6.204, 4.821, 15.46], [3.294, 7.65, 15.03], [6.549, 1.294, 15.652], [3.946, 5.172, 12.29]]}, "notes_on_the_results": {"known_limit": "Where our DFT code holds a lanthanide's 4f shell in the core, it uses pslibrary's PAW files with an added f projector. That projector was set by agreement with VASP, so a repeat in VASP isn't wholly independent. "}, "run_times": ["melt and quench of 2 cells with the learned potential PET-MAD, 64 runs (162 atoms): 2,609 to 7,715 s each on 4 vCPUs (AMD EPYC, Intel Xeon).", "r²SCAN relaxation in our DFT code, 124 runs (162 atoms): 99 to 851 s each on 16 vCPUs (AMD EPYC, Intel Xeon).", "HSE06 single point in our DFT code, 4 runs (162 atoms): 441 to 795 s each on 16 vCPUs (AMD EPYC, Intel Xeon)."]}